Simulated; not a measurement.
{"material": "amorphous Hf₅₁Zr₂₉Lu₁₂Ti₈ oxide", "nominal_atomic_percent": {"Hf": 17.35, "Lu": 4.08, "O": 65.99, "Ti": 2.72, "Zr": 9.86}, "how_its_cells_were_made": "The learned potential PET-MAD-S 1.6 cooled 6 melts of about 101 atoms (starting temperature 4300 to 4500 K) at 96 to 290 K/ps, with its pressure corrected to DFT's, to 45% of their starting temperature, and then to 300 K in a few ps. VASP, in r²SCAN+rVV10 without spin, then relaxed each glass's atoms and volume at 0 K. Springs kept the hot anions from pairing. So fast a quench leaves more disorder than a real glass has, and the composition may really crystallise or unmix.", "cell": "Number 5 of 6. One cell's values scatter about the glass's.", "atoms_in_the_cell": {"Hf": 17, "Lu": 4, "O": 66, "Ti": 3, "Zr": 10}, "structure": {"method": "A learned potential's quench, last relaxed in r²SCAN+rVV10 by our DFT code.", "cubic_cell_side_angstrom": 10.739, "positions_angstrom": {"Hf": [[10.74, 6.27, 6.34], [2.47, 0.75, 7.13], [8.07, 8.21, 6.97], [2.6, 8.4, 6.77], [0.07, 9.28, 4.49], [7.45, 9.7, 9.79], [2.31, 6.1, 4.22], [5.32, 7.2, 4.26], [8.6, 1.82, 5.8], [5.84, 7.67, 1.05], [9.42, 1.63, 2.11], [10.14, 4.94, 0.36], [0.12, 7.86, 9.49], [6.26, 1.88, 0.87], [2.36, 7.36, 1.37], [7.45, 9.9, 3.68], [1.23, 10.38, 1.49]], "Lu": [[3.08, 3.59, 2.32], [7.73, 5.5, 9.07], [4.53, 4.74, 10.36], [5.96, 2.58, 8.17]], "O": [[0.47, 6.72, 0.59], [3.38, 5.31, 8.46], [8.12, 3.56, 7.98], [4.1, 6.76, 0.54], [7.65, 2.77, 2.07], [2.63, 3.77, 0.23], [7.02, 3.19, 5.11], [0.33, 4.56, 7.63], [4.09, 8.14, 8.15], [7.79, 8.46, 0.68], [8.31, 5.02, 3.72], [3.2, 9.33, 1.32], [5.81, 4.73, 8.52], [1.81, 1.79, 1.97], [2.29, 0.31, 10.48], [4.01, 4.83, 4.09], [8.65, 10.68, 5.11], [5.73, 8.9, 2.87], [6.48, 5.98, 0.14], [5.22, 2.66, 10.1], [9.93, 2.18, 4.08], [8.65, 6.16, 6.72], [10.52, 9.24, 0.3], [6.58, 8.55, 5.42], [5.32, 3.81, 1.67], [2.05, 2.34, 5.95], [7.85, 0.3, 2.15], [1.93, 5.38, 6.04], [10.57, 1.11, 0.59], [0.81, 8.44, 2.56], [0.1, 5.9, 4.3], [2.25, 10.48, 3.42], [10.19, 3.68, 2.0], [2.05, 9.84, 8.16], [8.99, 8.59, 3.44], [10.62, 3.32, 9.88], [8.95, 6.11, 1.57], [1.37, 3.66, 3.87], [1.47, 7.86, 5.14], [6.13, 5.72, 5.64], [4.43, 0.72, 7.86], [0.97, 10.73, 5.64], [6.89, 9.69, 7.85], [4.87, 0.77, 1.62], [9.83, 8.24, 5.96], [9.92, 1.68, 7.28], [3.76, 1.96, 3.89], [6.71, 7.16, 8.12], [2.02, 2.23, 8.51], [4.39, 3.34, 6.71], [6.86, 1.28, 6.72], [7.3, 0.87, 10.15], [3.92, 7.05, 5.81], [5.8, 0.24, 4.47], [9.76, 6.15, 9.41], [3.54, 7.5, 3.29], [2.11, 5.57, 2.28], [9.5, 3.93, 5.69], [8.28, 4.22, 0.02], [2.1, 8.1, 10.14], [9.07, 8.74, 8.73], [6.23, 6.4, 2.7], [1.0, 7.4, 7.72], [10.59, 0.11, 3.01], [5.52, 9.18, 10.35], [3.6, 10.01, 5.89]], "Ti": [[9.9, 3.24, 8.14], [7.85, 4.87, 5.41], [10.34, 4.14, 3.85]], "Zr": [[7.29, 4.8, 1.79], [3.47, 9.47, 9.83], [4.21, 10.51, 3.12], [2.36, 3.97, 7.37], [9.63, 7.95, 1.66], [5.6, 10.44, 6.48], [1.49, 2.17, 10.55], [4.96, 3.27, 4.86], [1.4, 1.52, 4.16], [4.98, 6.33, 7.49]]}}, "density": {"method": "The volume that VASP's r²SCAN+rVV10 gave after the learned potential's quench.", "known_error": "It was 4% from the measured density (root mean square) in 45 oxide glasses and dense films.", "g_per_cm3": 7.84}, "thermal_conductivity": {"method": "Calculated by the harmonic theory of Allen and Feldman, in r²SCAN+rVV10 without spin, by our plane-wave PAW DFT code. That relaxed the cell's atoms again at its volume, to 0.003 eV/Å, and found its force constants by perturbation theory, at 500 eV and Γ. They were interpolated to 4×4×4 wavevectors, with the long-ranged forces of the Born charges. A mode's diffusivity sums its couplings to the others by the heat flux, and we gave that sum's delta function a Gaussian's standard deviation of 1.1 meV, which is four spacings of the lower half of the modes. The modes have Bose–Einstein statistics, and the structure is frozen at every temperature. Anharmonicity, the long free paths of sound waves, any electrons' heat and a film's interfaces are left out.", "known_error": "It usually reads low, and it failed its check on films. For about 55 bulk oxide glasses at room temperature, it gave a median 0.8 of the measured value, and 0.65 to 1.1 for eight in ten. About a quarter of those were measured as diffusivities, which we multiplied by our own heat capacities. For 19 oxide and nitride films the median was 0.8 too, but that range was 0.5 to 1.6, and it predicted the changes between one laboratory's films no better than assuming none. In–Zn and In–Ga–Zn oxides read 0.45 to 0.75, and no oxide of Hf or Zr could be checked. Other temperatures are nearly unchecked, and the cold values can be much lower still, as Si₃N₄'s was at 100 K.", "cautions": ["Some of these results are doubtful; see the notes after them."], "at_300_k_w_per_m_k": 0.885, "along_x_y_and_z_at_300_k_w_per_m_k": [0.873, 0.894, 0.889], "by_temperature_w_per_m_k": {"100 K": 0.427, "150 K": 0.597, "200 K": 0.726, "250 K": 0.819, "300 K": 0.885, "400 K": 0.968, "500 K": 1.01, "600 K": 1.04}, "notes_on_the_results": {"cautions": ["In this cell, some interpolated modes away from Γ are imaginary, and are left out."]}}, "dielectric_response": {"method": "Perturbation theory in r²SCAN+rVV10 by our DFT code, on a shifted 2×2×2 mesh, with the ions' part from the harmonic modes at Γ. One soft mode can dominate that part in a cell.", "known_error": "These weren't themselves checked against measurements. In 356 oxide cells both constants were a median 2% above those of a method in VASP, whose static constant erred by about 25% against measured oxides. That one was 1.6 to 1.8 times too high for five of nine films with much La or Zr, and only 0.4 to 0.6 of the four highest measured constants, those of Nb₂O₅, SrTa₂O₆, LaLuO₃ and a bismuth borate.", "electronic_dielectric_constant": 4.5, "static_dielectric_constant": 19.1, "mean_born_charges_e": {"Hf": 5.01, "Lu": 3.81, "O": -2.5, "Ti": 4.53, "Zr": 5.08}}, "notes_on_the_results": {"remarks": ["2 of the 6 melts showed Bragg peaks at first, and ended amorphous only when cooled again, faster."]}, "run_times": ["r²SCAN+rVV10 relaxation, perturbation theory with a field and Allen–Feldman sums in our DFT code (100 atoms): 694 s on 16 vCPUs (AMD EPYC)."]}